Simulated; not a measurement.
{"property": "core-level binding energies and their shifts (XPS)", "surface": "bare C54-TiSi₂(001)", "species": "Si(OEt)4 (tetraethoxysilane), adsorbed whole. 2 of its O are each bonded to 1 Ti of the surface; its Si is bonded to 1 Si of the surface.", "structure_from": "r²SCAN+rVV10 in our DFT code relaxed it, after a search with a learned potential. It's the lowest structure found in which the adsorbate stays whole, and its reactions, which may lead lower, weren't searched for. In that functional it lies at -1.95 eV from the clean slab and the free adsorbate.", "series": ["Core levels after adsorption of the compounds SiX4 on bare C54-TiSi₂(001), changing the ligands", "Core levels after adsorption of Si(OEt)4 on bare silicides and aluminides, changing the compound"], "slab": "The slab was cut from the bulk crystal, with 4 atomic layers. The lowest 2 are held at the bulk's places. Here its cell has 32 Ti, 65 Si, 8 C, 4 O and 20 H in all, on 1.57 nm², which makes 0.64 of the added species per nm². This four-layer slab takes a slight (2×1) distortion, which is calculated and not a measured one. The clean face is metastable, as a rearranged form of a slab of 96 atoms lies about 1.1 eV lower in r²SCAN+rVV10.", "definition": "A binding energy is the energy that takes one electron out of that atom's core shell, with the other electrons relaxed and the nuclei held, as in the main line of an X-ray photoelectron spectrum (XPS). It counts from the Fermi level. For a shift from a gas, the clean face's work function is added. A shift is this line less the other, so that a positive one is a higher binding energy. Its initial-state part is the change in the depth of the shell's Kohn–Sham level without a hole, and its final-state part is the rest, which is negative where the hole is better screened. Satellites, multiplets and vibrations are left out.", "method": "Plane-wave PAW DFT in VASP 6.6.1, in r²SCAN, RPBE and PBEsol, all on that one structure, with a cutoff of 450 eV, real-space projectors, Gaussian smearing of 0.15 eV, a Γ-centred 3×3 mesh, and the Coulomb kernel cut off across the vacuum. The PAW files are Ti_sv, Si_GW, C, O and H. Each energy is the difference of two self-consistent total energies, with and without the hole (ΔSCF). The hole is spherical and has no spin, and the rest of the core is frozen. The runs have no spin. The electron goes to the Fermi level. Our own classical correction, for a charge and its mirror image with the calculated dipole, takes out the repulsion of the hole's periodic images. Charges are Bader's, from critic2, and count the hole's own. They're only a rough guide to a shift, since a hole makes its atom's basin swell, and the border between two atoms of one element moves easily. So a species' gain of Bader electrons overstates what the hole draws from the slab, most of all where its atom is bonded to the surface. A bond here is a distance within about 0.4 Å of the sum of two covalent radii.", "scale": "The calculation gives only differences, so each functional is made to match one measured line of each element, which no shift depends on: Si 2p3/2 at 107.1 eV in SiH4 gas (our estimate from the 107.3 eV that Ozaki et al., 2016 give for Si 2p, which we take for the doublet's centre); O 1s at 539.9 eV in H2O gas (as given by Ozaki et al., 2016); C 1s at 290.84 eV in CH4 gas (as given by Wang and Chong, 2025); Ti 2p3/2 at 453.8 eV from the Fermi level in titanium (as given by the X-Ray Data Booklet).", "known_errors": "Our lab check was on faces of metals, clean and with atoms or small molecules. r²SCAN missed 19 measured shifts of the substrate's own top atoms by 0.07 eV on average, or 20% of their mean size (RPBE by 0.06 eV and PBEsol by 0.06 eV), and by 0.1 at most, and had the right sign in 15 of the 15 of 0.2 eV or more. It missed 34 binding energies by 0.20 eV on average, or 0.05% (RPBE by 0.26 eV and PBEsol by 0.27 eV), and by 0.7 at most. In a change of those from one species or surface to another it missed by 0.29 eV, or 23% of the changes' mean size. That met our own marks. It had no case like this one, with such a species on this sort of substrate, so these values' errors may be larger. The scale of Ti is set in a metallic crystal, and carries over to other materials less well. On such scales r²SCAN's binding energies of gases were off from measurements by -0.1 to +0.1 eV for Sn, -1.2 to -0.3 eV for Ti, -1.1 to -0.3 eV for Cr, +0.3 to +0.4 eV for Fe and +0.2 to +0.9 eV for Co (at most 0.3%), and no other element was tested. A distance between such a line and another element's has that error too, and shifts between like compounds should be surer. On the molecules by which we chose the PAW files, r²SCAN's shifts differed on average from those of all-electron PySCF, whose whole core relaxes, by 0.18 eV for Si (7%; 6 molecules; 0.11 eV in the final-state part alone), 0.03 eV for O (2%; 8 molecules; 0.05 eV in the final-state part alone), 0.05 eV for C (1%; 10 molecules; 0.03 eV in the final-state part alone) and 0.09 eV for Ti (3%; 3 molecules; 0.10 eV in the final-state part alone). In tests on Al, Cu or Ru, a line moved by 0.02 eV on average and 0.07 at most with the holes twice as far apart, at the same coverage (6 holes, in PBEsol); by 0.01 eV on average and 0.02 at most with a finer k-mesh (6 holes, in PBEsol); by 0.04 eV on average and 0.14 at most with a cutoff of 600 eV and exact projectors (6 holes, in r²SCAN). At the top of a tall species the holes' distance moved one by 0.11 eV. No thicker slab of a metal was tested. No shift of a surface species from a free molecule was checked against measurements, and such a one also has the error of the face's vacuum level. The lines are for this coverage, and include the field of the species in the other cells. In three PBEsol tests outside metals, a quarter of the coverage moved a line by 0.14 to 0.37 eV, or 14 to 27% of the species' change to the vacuum level. A line also depends on its structure: bonds 0.02 Å shorter moved one molecule's Hf 4f by 0.22 eV.", "substrate": {"about": "Its own lines are of a hole in a supercell of 108 atoms of the bulk crystal, at the slab's calculated lattice. The scales' crystals have lattices of their own, so even a pure metal's line can differ a little from the one that sets its scale.", "binding_energy_eV": {"Ti 2p3/2": {"r²SCAN": 453.35, "RPBE": 453.39, "PBEsol": 453.36}, "Si 2p3/2": {"r²SCAN": 98.97, "RPBE": 99.08, "PBEsol": 99.16}}, "clean_face's_work_function_eV": {"r²SCAN": 3.76, "RPBE": 3.66, "PBEsol": 3.84}, "work_function_with_the_species_in_r²SCAN_eV": 3.45}, "lines": [{"line": "Si 2p3/2", "atom": "Si1", "which_is": "Si in Si(OEt)4, bonded to 4 O, and to Si of the surface", "atoms_like_it_with_itself": 1, "bond_lengths_ang": {"O": [1.66, 1.66, 1.89, 1.9], "surface Si": [2.44]}, "height_over_the_clean_face's_outermost_heavy_atom_ang": 2.3, "binding_energy_eV": {"r²SCAN": 101.64, "RPBE": 101.56, "PBEsol": 101.53}, "shifts": [{"from": "the substrate's own line", "eV": {"r²SCAN": 2.67, "RPBE": 2.48, "PBEsol": 2.38}, "initial-state_part_in_r²SCAN_eV": 1.63, "final-state_part_in_r²SCAN_eV": 1.04}, {"from": "free Si(OEt)4's Si bonded to 4 O", "eV": {"r²SCAN": -2.1, "RPBE": -2.09, "PBEsol": -1.98}, "initial-state_part_in_r²SCAN_eV": 0.75, "final-state_part_in_r²SCAN_eV": -2.85}], "in_r²SCAN": {"bader_charge_without_and_with_the_hole_e": [2.38, 2.07], "species'_gain_of_bader_electrons_with_the_hole": 0.94, "correction_for_the_hole's_images_already_included_eV": -0.02}}, {"line": "O 1s", "atom": "O2", "which_is": "O in Si(OEt)4, bonded to C and Si, and to Ti of the surface", "atoms_like_it_with_itself": 2, "bond_lengths_ang": {"C": [1.45], "Si": [1.9], "surface Ti": [2.01]}, "height_over_the_clean_face's_outermost_heavy_atom_ang": 2.1, "binding_energy_eV": {"r²SCAN": 531.74, "RPBE": 531.68, "PBEsol": 531.85}, "shifts": [{"from": "free Si(OEt)4's O bonded to C and Si", "eV": {"r²SCAN": -2.06, "RPBE": -2.1, "PBEsol": -1.97}, "initial-state_part_in_r²SCAN_eV": 0.72, "final-state_part_in_r²SCAN_eV": -2.78}], "in_r²SCAN": {"bader_charge_without_and_with_the_hole_e": [-1.31, -0.8], "species'_gain_of_bader_electrons_with_the_hole": 0.59, "range_of_the_like_atoms'_initial-state_shifts_from_this_one_eV": [0.0, 0.13], "correction_for_the_hole's_images_already_included_eV": -0.02}}, {"line": "C 1s", "atom": "C3", "which_is": "C in Si(OEt)4, bonded to 2 H, O and C", "atoms_like_it_with_itself": 4, "bond_lengths_ang": {"H": [1.1, 1.1], "O": [1.42], "C": [1.51]}, "height_over_the_clean_face's_outermost_heavy_atom_ang": 3.4, "binding_energy_eV": {"r²SCAN": 286.64, "RPBE": 286.58, "PBEsol": 286.55}, "shifts": [{"from": "free Si(OEt)4's C bonded to 2 H, O and C", "eV": {"r²SCAN": -1.6, "RPBE": -1.64, "PBEsol": -1.6}, "initial-state_part_in_r²SCAN_eV": 0.38, "final-state_part_in_r²SCAN_eV": -1.98}], "in_r²SCAN": {"bader_charge_without_and_with_the_hole_e": [0.53, -0.59], "species'_gain_of_bader_electrons_with_the_hole": 0.48, "range_of_the_like_atoms'_initial-state_shifts_from_this_one_eV": [-0.21, 0.15], "correction_for_the_hole's_images_already_included_eV": -0.07}}, {"line": "O 1s", "atom": "O4", "which_is": "O in Si(OEt)4, bonded to C and Si", "atoms_like_it_with_itself": 2, "bond_lengths_ang": {"C": [1.42], "Si": [1.66]}, "height_over_the_clean_face's_outermost_heavy_atom_ang": 3.6, "binding_energy_eV": {"r²SCAN": 532.04, "RPBE": 531.97, "PBEsol": 532.09}, "shifts": [{"from": "free Si(OEt)4's O bonded to C and Si", "eV": {"r²SCAN": -1.75, "RPBE": -1.8, "PBEsol": -1.73}, "initial-state_part_in_r²SCAN_eV": 0.15, "final-state_part_in_r²SCAN_eV": -1.9}], "in_r²SCAN": {"bader_charge_without_and_with_the_hole_e": [-1.37, -0.8], "species'_gain_of_bader_electrons_with_the_hole": 0.61, "range_of_the_like_atoms'_initial-state_shifts_from_this_one_eV": [0.0, 0.11], "correction_for_the_hole's_images_already_included_eV": -0.07}}, {"line": "C 1s", "atom": "C5", "which_is": "C in Si(OEt)4, bonded to 3 H and C", "atoms_like_it_with_itself": 4, "bond_lengths_ang": {"H": [1.09, 1.09, 1.09], "C": [1.51]}, "height_over_the_clean_face's_outermost_heavy_atom_ang": 3.6, "binding_energy_eV": {"r²SCAN": 285.21, "RPBE": 285.19, "PBEsol": 285.14}, "shifts": [{"from": "free Si(OEt)4's C bonded to 3 H and C", "eV": {"r²SCAN": -1.46, "RPBE": -1.53, "PBEsol": -1.46}, "initial-state_part_in_r²SCAN_eV": 0.3, "final-state_part_in_r²SCAN_eV": -1.76}], "in_r²SCAN": {"bader_charge_without_and_with_the_hole_e": [0.08, -1.1], "species'_gain_of_bader_electrons_with_the_hole": 0.42, "range_of_the_like_atoms'_initial-state_shifts_from_this_one_eV": [-0.04, 0.13], "correction_for_the_hole's_images_already_included_eV": -0.07}}, {"line": "Ti 2p3/2", "atom": "Ti6", "which_is": "surface Ti bonded to 8 Si, and to O of the species", "atoms_like_it_with_itself": 2, "bond_lengths_ang": {"Si": "2.60 to 2.90", "species O": [2.03]}, "height_over_the_clean_face's_outermost_heavy_atom_ang": 0.1, "binding_energy_eV": {"r²SCAN": 454.2, "RPBE": 454.17, "PBEsol": 454.14}, "shifts": [{"from": "the substrate's own line", "eV": {"r²SCAN": 0.85, "RPBE": 0.78, "PBEsol": 0.78}, "initial-state_part_in_r²SCAN_eV": 1.14, "final-state_part_in_r²SCAN_eV": -0.29}], "in_r²SCAN": {"bader_charge_without_and_with_the_hole_e": [1.4, 0.99], "correction_for_the_hole's_images_already_included_eV": 0.0}}, {"line": "Si 2p3/2", "atom": "Si7", "which_is": "surface Si bonded to 2 Si and 4 Ti, and to Si of the species", "atoms_like_it_with_itself": 1, "bond_lengths_ang": {"Si": [2.57, 2.61], "Ti": [2.64, 2.71, 2.77, 2.8], "species Si": [2.44]}, "height_over_the_clean_face's_outermost_heavy_atom_ang": 0.1, "binding_energy_eV": {"r²SCAN": 99.05, "RPBE": 99.16, "PBEsol": 99.26}, "shifts": [{"from": "the substrate's own line", "eV": {"r²SCAN": 0.08, "RPBE": 0.08, "PBEsol": 0.1}, "initial-state_part_in_r²SCAN_eV": 0.13, "final-state_part_in_r²SCAN_eV": -0.05}], "in_r²SCAN": {"bader_charge_without_and_with_the_hole_e": [-0.43, -1.14], "correction_for_the_hole's_images_already_included_eV": 0.0}}], "agreement_of_the_functionals": {"shifts_whose_sign_they_agree_on": 7, "shifts_whose_sign_they_disagree_on": 0, "other_shifts_within_0.1_eV_of_zero_in_one_or_more": 1, "their_mean_span": "0.10 eV, or 6% of the shifts' mean size"}, "clean_face's_top_atoms'_binding_energies_in_r²SCAN_eV": ["Si bonded to 2 Si and 4 Ti, 0.1 Å deep: 99.04", "Ti bonded to 8 Si, 0.1 Å deep: 453.74", "Ti bonded to 10 Si, 2.2 Å deep: 453.35", "Ti bonded to 10 Si, 2.1 Å deep: 453.68", "Si bonded to 2 Si and 5 Ti, 2.2 Å deep: 99.11"], "structure": {"about": "In Å, with z along the outward normal. The atoms with lines are numbered, and the rest of the species and the slab's nearest atoms follow.", "cell_ang": [[12.547, 0.0, 0.0], [-1.763, 12.492, 0.0], [0.0, 0.0, 22.0]], "atoms": ["Si1 0.00 0.00 0.00", "O2 1.74 0.73 -0.20", "C3 0.99 -2.24 1.14", "O4 0.36 -0.98 1.29", "C5 -2.73 -2.22 1.32", "Ti6 -2.35 -0.49 -2.14", "Si7 0.37 -1.05 -2.17", "C -2.62 -0.75 0.98", "O -1.80 -0.52 -0.18", "H -1.75 -2.65 1.50", "H -3.22 -2.77 0.51", "H -3.33 -2.34 2.23", "H -2.17 -0.21 1.82", "H -3.61 -0.33 0.78", "C 1.19 -2.87 2.50", "H 1.67 -3.84 2.40", "H 1.82 -2.23 3.12", "H 0.23 -3.00 3.00", "H 1.95 -2.12 0.62", "H 0.36 -2.90 0.51", "C 3.52 0.40 1.42", "C 2.44 1.32 0.92", "H 4.05 0.88 2.25", "H 3.10 -0.54 1.78", "H 4.25 0.19 0.63", "H 1.70 1.53 1.69", "H 2.86 2.28 0.59", "C -1.65 2.68 2.31", "C -1.55 2.25 0.86", "O -0.41 1.47 0.66", "H -0.75 3.22 2.61", "H -2.51 3.33 2.45", "H -1.76 1.81 2.96", "H -2.46 1.74 0.53", "H -1.46 3.15 0.23", "Ti 2.12 1.13 -2.14", "Si 2.91 -1.40 -2.36", "Si -3.19 1.96 -2.37", "Si 0.74 -2.28 -4.44", "Ti -0.10 0.31 -4.39", "Si -1.86 -1.79 -4.40", "Si -2.80 0.79 -4.45", "Si -4.15 -2.49 -2.29", "Ti 1.28 -3.60 -2.32", "Si -1.40 -3.15 -2.28", "Si -5.07 -0.05 -2.28", "Ti -1.50 4.23 -2.33", "Si -0.62 1.81 -2.44", "Si 4.83 0.63 -2.31", "Si 3.92 3.13 -2.31", "Si 2.61 -0.17 -4.44", "Ti -4.60 -1.25 -4.48"]}, "run_times": ["the ground state of a slab in VASP, in PBEsol and then RPBE and then r²SCAN (129 atoms): 4,695 s on 16 vCPUs (AMD EPYC).", "a core hole of a slab in VASP, in PBEsol and then RPBE and then r²SCAN, 7 runs (129 atoms): 2,896 to 4,940 s each on 16 vCPUs (AMD EPYC, Intel Xeon)."]}